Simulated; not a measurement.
{"formula": "Na3As", "space_group": "P6_3/mmc", "property": "elastic stiffness", "method": {"name": "r²SCAN, from the stresses under strains of about 1% with the atoms relaxed, at 0 K", "program": "dft", "known_error": "In our tests of r²SCAN on semiconductors and insulators without moments, the bulk modulus was typically 6% from the measured one (167 crystals), and the shear modulus 4%, mostly too high (57)."}, "notes": ["The constants are the independent ones, in Voigt's notation, with x along a and y in the plane of a and b.", "The first three moduli are a polycrystal's, as Hill's means of Reuss's and Voigt's bounds, and they give the sound speeds and the Debye temperature. The hydrostatic bulk modulus is a single crystal's, in the limit of zero pressure. The minimum conductivity is Cahill's estimate of what vibrations alone would carry in the same solid fully disordered, at high temperature, and isn't the crystal's.", "An elastically stable crystal can still have unstable vibrations."], "structure": {"cell": {"a": 5.04, "c": 8.976}, "sites": [["Na", "2b", 0, 0, 0.25], ["Na", "4f", "1/3", "2/3", 0.5808], ["As", "2c", "1/3", "2/3", 0.25]], "relaxed_in": "r²SCAN", "starting_structure": "a calculated one from the Materials Project"}, "values": {"bulk_modulus_GPa": 24.8, "shear_modulus_GPa": 15.8, "young_modulus_GPa": 39.0, "poisson_ratio": 0.24, "elastically_stable": true, "elastic_constants_GPa": {"C11": 51.7, "C12": 18.8, "C13": 5.7, "C33": 59.8, "C44": 11.2}, "density_g_per_cm3": 2.42, "hydrostatic_bulk_modulus_GPa": 24.8, "bulk_modulus_bounds_GPa": [24.8, 24.8], "shear_modulus_bounds_GPa": [14.9, 16.6], "universal_anisotropy_index": 0.59, "bulk_over_shear_modulus": 1.58, "young_moduli_along_x_y_z_GPa": [44.6, 44.6, 58.9], "linear_compressibilities_along_x_y_z_per_TPa": [13.0, 13.0, 14.2], "longitudinal_sound_speed_km_per_s": 4.35, "transverse_sound_speed_km_per_s": 2.55, "mean_sound_speed_km_per_s": 2.83, "debye_temperature_K": 289, "minimum_lattice_thermal_conductivity_W_per_m_K": 0.62}, "measured": ["Measured: bulk modulus 24.5 GPa (α).", "Measured: density 2.37 g/cm³ (X-ray density).", "Measured: density 2.328 g/cm³ (hexagonal).", "Measured: density 2.36 g/cm³."], "ground_state": {"method": "r²SCAN", "program": "dft", "energy_above_hull_meV_per_atom": 0, "magnetic_order": "none"}, "notes_on_the_results": {"notes": ["The remaining notes are on the crystal's structure and ground state.", "At its size, the gap in r²SCAN is typically 20 to 40% too narrow, by our tests, and can be under half the real one."]}, "run_times": {"this_property": ["r²SCAN relaxation in a fixed cell for the elastic constants, 3 runs (8 atoms, 320 k-points): from 13 s to 15 s (both of those: 1 step) on 4 vCPUs (AMD EPYC), summing to 42 s.", "r²SCAN relaxation in a fixed cell for the elastic constants, 2 runs (8 atoms, 320 k-points, 3 steps): 14 s each on 16 vCPUs (AMD EPYC).", "Together these used 10 vCPU-minutes."]}}